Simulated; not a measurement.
{"formula": "CaBi2", "space_group": "Cmcm", "property": "relaxed structure and ground state", "method": {"name": "r²SCAN+rVV10", "program": "dft", "spin_orbit_shift_from": {"band gap": "r²SCAN+rVV10+SOC", "formation energy": "r²SCAN+rVV10+SOC"}, "in_general": "The crystal is relaxed with density functional theory in a plane-wave PAW code, using r²SCAN+rVV10, with spin. That is r²SCAN, a meta-GGA functional, with the nonlocal rVV10 term for dispersion forces. DFT starts from a learned potential's guess (PET-MAD or PET-OMat) where that lies near the starting structure, and from the starting structure too where the guess goes far. A few collinear magnetic orders are tried wherever a moment survives, and the relaxation keeps the starting symmetry unless such an order lowers it. All this is at 0 K, for perfectly ordered crystals, without zero-point energy, spin–orbit coupling or a Hubbard U."}, "values": {"volume_Å3_per_atom": 30.55, "density_g_per_cm3": 8.3, "formation_energy_eV_per_atom": -0.641, "cohesive_energy_eV_per_atom": 3.08, "band_gap_eV": 0.0, "formation_energy_with_spin_orbit_eV_per_atom": -0.634, "band_gap_with_spin_orbit_eV": 0.0, "magnetic_order": "none"}, "structure": {"cell": {"a": 4.734, "b": 17.195, "c": 4.503}, "sites": [["Ca", "4c", 0, 0.1003, 0.25], ["Bi", "4c", 0, 0.4359, 0.25], ["Bi", "4c", 0, 0.7418, 0.25]], "relaxed_in": "r²SCAN+rVV10", "starting_structure": "a measured one from the Crystallography Open Database", "before_relaxation": {"space_group": "Cmcm", "cell": {"a": 4.697, "b": 17.069, "c": 4.613}, "sites": [["Ca", "4c", 0, 0.0974, 0.25], ["Bi", "4c", 0, 0.4342, 0.25], ["Bi", "4c", 0, 0.7449, 0.25]]}}, "measured": ["Measured at an unlisted temperature: a = 4.697 Å, b = 17.069 Å and c = 4.613 Å (Winiarski et al., Physical Chemistry Chemical Physics, 2016; COD 7226121). The relaxed volume is 0.9% smaller. In the measured cell, the relaxed fractional coordinates put every atom within 0.06 Å of its measured place."], "notes_on_the_results": {"notes": ["Relaxed CaBi₂: space group Cmcm, 6 atoms in the primitive cell, 30.55 Å³ per atom, 8.30 g/cm³", "Neighbours: Ca has 10 Bi at 3.33 to 3.69 Å. Bi1 has 2 Bi at 3.15 Å and 6 Ca (4 at 3.33 and 2 at 3.69 Å). Bi2 has 4 Bi at 3.28 Å and 4 Ca (2 at 3.39 and 2 at 3.53 Å).", "Formation energy: −0.641 eV per atom, from fcc Ca (space group Fm-3m) and rhombohedral Bi (space group R-3m).", "Magnetism: no moments survive from a start with parallel spins.", "Band gap (r²SCAN+rVV10): none, so it is a metal. Its electrons could fill whole bands, but these overlap the next by at least 1.24 eV. The density of states at the Fermi level, averaged over about 0.1 eV, is 0.29 per eV per atom.", "In r²SCAN+rVV10 it is a metal with spin–orbit coupling and without it. The coupling raises the density of states at the Fermi level by 0.02 per eV per atom, to 0.31.", "In r²SCAN+rVV10 the coupling raises the formation energy by 0.007 eV per atom, to −0.634."]}, "run_times": {"this_calculation": ["r²SCAN+rVV10 single point, 4 runs (6 atoms): from 9 s (48 k-points, spin-polarised) to 16 s (512 k-points) on 4 vCPUs (AMD EPYC), summing to 47 s.", "r²SCAN+rVV10 relaxation, 2 runs (6 atoms): 11 s (224 k-points, 6 steps) and 17 s (512 k-points, 5 steps) on 16 vCPUs (AMD EPYC).", "r²SCAN+rVV10 single point with band energies (6 atoms, 280 k-points, bands at 220 k-points): 8 s on 16 vCPUs (AMD EPYC).", "r²SCAN+rVV10 single point with density of states (6 atoms, 100 k-points, 800-point k-mesh for the density of states): 9 s on 16 vCPUs (AMD EPYC).", "r²SCAN+rVV10+SOC single point with density of states (6 atoms, 100 k-points, 800-point k-mesh for the density of states): 16 s on 16 vCPUs (AMD EPYC).", "Together these used 19 vCPU-minutes."]}}